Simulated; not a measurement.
{"formula": "Bi12SiO20", "space_group": "I23", "property": "point defect", "of": {"defect": "interstitial H"}, "method": {"name": "HSE06 supercell at one k-point, with the atoms held where r²SCAN left them after a search in PBEsol, and corrected for its size", "program": "VASP 6.6.1, with our DFT code for the band gap and the permittivities, and pydefect 0.10.1 for the correction", "known_error": "Hydrogen's levels were 0.09 eV from measured ones on average in eight semiconductors, though in wide gaps it came out deep where a shallow state is also seen."}, "notes": ["Charges from +1 to −1 were calculated, in a supercell of 66 atoms whose images lie 10.1 Å apart. There, at one mean-value k-point, away from Γ, VASP relaxed nine defect structures with PBEsol, and then, with r²SCAN, the best at each charge that the defect held. A relaxation stops, often at its first step in the second functional, once it is predicted to gain under 4 meV more in the first or 8 meV in the second, and that gain is counted. One that runs out of steps may have up to 50 meV left. The size correction (after Kumagai and Oba) uses a static permittivity of 42.", "Only its likeliest places were calculated, so a lower one may have been missed. Only the nearest neighbours are listed, so longer bonds may be left out.", "In such a compound of Bi, HSE06's gap may be too wide as well as too narrow, and the levels' depths err with it.", "The remaining notes are on the crystal's structure and ground state.", "With spin–orbit coupling a gap in r²SCAN is usually too narrow, so it needn't be nearer the real one than the gap without."], "caution": "The crystal's structure or ground state is in some doubt; see the notes after the results.", "structure": {"cell": {"a": 10.147}, "sites": [["Bi", "24f", 0.0162, 0.1759, 0.3178], ["Si", "2a", 0, 0, 0], ["O", "8c", 0.1972, 0.1972, 0.1972], ["O", "8c", 0.4061, 0.4061, 0.4061], ["O", "24f", 0.0136, 0.3667, 0.7503]], "relaxed_in": "r²SCAN", "starting_structure": "a measured one from the Crystallography Open Database"}, "values": {"host_band_gap_eV": 3.61, "stable_charges": [1, -1], "transition_levels": [{"charges": "+1/-1", "above_valence_band_eV": 2.92, "below_conduction_band_eV": 0.69}]}, "ground_state": {"method": "r²SCAN", "program": "our DFT code", "energy_above_hull_meV_per_atom": 0, "magnetic_order": "none"}, "notes_on_the_results": {"notes": ["VASP then ran HSE06 on four of the defect's structures and on the perfect cell, with the atoms held. Those are the states that were stable in r²SCAN or might become so, and the hybrid hasn't tested any other charge. The valence-band top is the perfect cell's highest level, moved by r²SCAN's step from its k-point to the true top, and the gap of 3.6 eV is HSE06's by our DFT code. These values leave out spin–orbit coupling, which narrows the ground state's gap by 0.35 eV.", "As the Fermi level rises through the gap, the defect's charge goes from +1 to −1. (+1/−1) lies 2.92 eV above the valence-band top and 0.69 eV below the conduction-band bottom. It takes more than one electron at once (negative U), and there the charge 0 lies 0.68 eV higher by a hydrogen-like estimate.", "Counting from the valence-band top, the study from r²SCAN's energies, in the same gap, has (+1/−1) at 2.82 eV.", "At a charge of +1, it has 1 O at 0.97 Å. At a charge of −1, it has 4 Bi at 2.46 to 2.49 Å and 8 O at 2.87 to 2.92 Å.", "The remaining notes are on the crystal's structure and ground state.", "The ground state's band edges weren't searched for again with spin–orbit coupling, so its gap with that may be too wide.", "Without spin–orbit coupling, a wide gap in r²SCAN of an oxide of Bi is typically within about 10% of the measured edge of absorption."]}, "run_times": {"this_property": ["Our DFT code, r²SCAN single point (33 atoms, 5×5×5 k-mesh): 23 s on 16 vCPUs (AMD EPYC).", "Our DFT code, HSE06 single point with band energies (33 atoms, 3×3×3 k-mesh, bands at 2 k-points): 2.2 min on 16 vCPUs (AMD EPYC).", "Our DFT code, r²SCAN single point with band energies (33 atoms, 32 k-points, bands at 4 k-points): 27 s on 4 vCPUs (AMD EPYC).", "Our DFT code, r²SCAN DFPT Γ-point phonons, permittivity and Born charges with their ground state (33 atoms, 3×3×3 k-mesh, further k-points of its own for the field's response): 2.7 min on 16 vCPUs (AMD EPYC).", "pydefect, finite-size charge corrections, 14 runs: 2 to 3 s each on 4 vCPUs, summing to 31 s.", "Its runs, timed or not, include those on the perfect crystal, and the semilocal search for the defect's structures."]}}